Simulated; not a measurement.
{"formula": "C15H9NO3", "space_group": "P-1", "property": "band gap", "method": {"name": "HSE06, without phonons or spin–orbit coupling, but for the values that name the coupling", "program": "dft", "known_error": ""}, "notes": ["Coordinates of k are in the reciprocal axes of the conventional cell."], "structure": {"cell": {"a": 6.621, "b": 8.628, "c": 9.923, "alpha": 111.6, "beta": 99.77, "gamma": 92.56}, "sites": [["C", "2i", 0.1214, 0.2947, 0.0329], ["C", "2i", 0.17, 0.3431, 0.1928], ["C", "2i", 0.1846, 0.2213, 0.257], ["C", "2i", 0.1963, 0.5137, 0.2858], ["C", "2i", 0.2141, 0.8093, 0.3367], ["C", "2i", 0.2246, 0.2627, 0.4084], ["C", "2i", 0.2347, 0.5515, 0.4356], ["C", "2i", 0.2504, 0.4334, 0.5008], ["C", "2i", 0.2561, 0.8488, 0.5024], ["C", "2i", 0.2897, 0.5295, 0.659], ["C", "2i", 0.2955, 0.7019, 0.6816], ["C", "2i", 0.3168, 0.4845, 0.7816], ["C", "2i", 0.3243, 0.829, 0.8204], ["C", "2i", 0.3479, 0.6115, 0.9214], ["C", "2i", 0.3509, 0.7803, 0.9402], ["H", "2i", 0.0759, 0.8658, 0.3098], ["H", "2i", 0.0997, 0.3992, 0.9951], ["H", "2i", 0.1563, 0.0911, 0.1807], ["H", "2i", 0.234, 0.167, 0.455], ["H", "2i", 0.3116, 0.3533, 0.7678], ["H", "2i", 0.318, 0.9586, 0.8341], ["H", "2i", 0.3458, 0.8724, 0.3161], ["H", "2i", 0.3669, 0.5803, 0.0186], ["H", "2i", 0.3703, 0.8758, 0.0506], ["O", "2i", 0.1021, 0.1507, 0.9422], ["O", "2i", 0.1844, 0.637, 0.2329], ["O", "2i", 0.2832, 0.9945, 0.5894], ["N", "2i", 0.2619, 0.7139, 0.5427]], "relaxed_in": "r²SCAN+rVV10", "starting_structure": "a measured one from the Crystallography Open Database"}, "values": {"band_gap_eV": 3.19, "gap_type": "indirect", "valence_top_at": "Γ", "conduction_bottom_at": "zone-boundary point k = (0.5, 0, 0)", "least_direct_gap_eV": 3.3, "least_direct_gap_at": "Γ", "band_gap_with_spin_orbit_eV": 3.19}, "ground_state": {"method": "r²SCAN+rVV10", "program": "dft", "energy_above_hull_meV_per_atom": 245, "band_gap_eV": 2.47, "magnetic_order": "none"}, "notes_on_the_results": {"notes": ["Spin–orbit coupling doesn't change the gap in r²SCAN on this structure, and so is taken not to change HSE06's.", "The remaining notes are on the crystal's structure and ground state.", "Its volume ends 5% smaller than in the measured structure from which it began. The calculation leaves out thermal and zero-point expansion."]}, "run_times": {"this_property": ["HSE06 single point with band energies (56 atoms, 24 k-points, bands at 4 k-points): 71 s on 32 vCPUs (Intel Xeon).", "r²SCAN single point, 2 runs (56 atoms): 5 s (24 k-points) and 16 s (96 k-points) on 16 vCPUs (AMD EPYC).", "r²SCAN single point with band energies, 2 runs (56 atoms, 24 k-points): 7 s (bands at 29 k-points) and 40 s (bands at 107 k-points) on 16 vCPUs.", "r²SCAN+SOC single point with band energies (56 atoms, 24 k-points, with a search for the band edges over many further k-points): 38 s on 16 vCPUs (Intel Xeon).", "Together these used 66 vCPU-minutes.", "Of these, the runs added for a study of the band edges with spin–orbit coupling (methods run: r²SCAN, r²SCAN+SOC) used 28 vCPU-minutes.", "A calculation may also rest on runs that weren't added for it."]}}